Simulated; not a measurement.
{"material": "amorphous SiO₂/largely crystalline HfO₂ with an oxide layer of 75% Dy and 25% Ce", "family": "dipole layers between amorphous silica and largely crystalline hafnia", "design": {"dopant": "Ce", "codopant": "Dy", "share": 75}, "added_cations_1e14_per_cm2": {"Ce": 1.81, "Dy": 5.44}, "method": "Learned potentials made this structure. NEP89 quenched the two films, and PET-MAD relaxed them, and then, with every mass set to 25 u, melted the middle of the stack at 5000 K, held it at 3200 K for 4.5 ps, cooled it to 1400 K in 9 ps and then to 100 K, and relaxed it. r²SCAN in our DFT code at 500 eV (PAW, Γ point, dipole correction) then relaxed it for up to 12 steps, towards 0.12 eV/Å. Atoms tagged 0 stayed where the potentials put them, and those tagged 2 moved as one body. The undoped stacks' and crystalline oxides' values were calculated beforehand in our DFT code, with the same PAW files. A threshold shift is the vacuum step of a blank, which is the same stack with a layer of HfO₂, less this stack's. The learned potential is poor for open 4f shells, so it melted Y in place of Dy, and only the DFT relaxation tells the two apart. There Dy is trivalent, with its 4f electrons held in the core, so their levels are left out of the gap.", "check_against_measurements": "This method missed its check: for six elements, differences between mean shifts were 0.32 V off, where 0.25 was allowed and predicting no change gives 0.44. That supports a large change's direction, and not its size. The other quantities are unchecked. No measured shift was compared for Ce. Measured with Dy alone, in other stacks: about −0.25 V from a 1 nm cap, of which an unknown share reached the interface (Van Elshocht et al., Journal of Vacuum Science and Technology B 27, 209, 2009).", "limits": "There is no silicon channel, gate metal or fixed charge, and the layer was put at the interface by hand. The potentials have no explicit long-range electrostatics. PET-MAD's energies favour large dipoles more than r²SCAN's do, so it probably exaggerates differences between layers. The slab's free faces can set its gap. The melt's height is fixed by an assumed volume for each oxide, which the added thickness mostly repeats.", "note": "This is one small glass. Its step scatters from glass to glass by 0.6 to 1.2 V, depending on the layer, so only the mean of many is a prediction. A state's shares are as our DFT code divides it among the atoms, and another division would give other shares.", "caution": "Some of these results are doubtful; see the notes after them.", "zero_of_the_shifts": "The blank only adds HfO₂ to HfO₂, which should shift nothing, yet its vacuum step lies 0.26 ± 0.05 V from that of the stack with no layer, for an unknown cause. So the zero of these shifts is unsure by about that much, and those from the blank were mostly more negative than the measured ones.", "threshold_shift_of_all_cells_V": {"mean": -0.515, "standard_error": 0.065, "cells": 123, "mean_from_the_stack_with_no_layer": -0.246}, "r2SCAN": {"vacuum_step_hafnia_less_silica_eV": -1.343, "slab_gap_eV": 1.897, "highest_filled_state_shares": {"O": 0.94, "Si": 0.0, "Hf": 0.04, "Dy": 0.01, "Ce": 0.01}, "lowest_empty_state_shares": {"O": 0.03, "Si": 0.0, "Hf": 0.0, "Dy": 0.0, "Ce": 0.97}, "threshold_shift_V": -0.656, "largest_force_left_eV_per_angstrom": 0.106, "dopants": {"Ce": {"effective_coordination_number": 3.53, "oxygen_bond_angstrom": 2.114, "share_of_its_oxygens_on_Si": 0.25, "share_of_its_oxygens_on_Hf": 0.38}, "Dy": {"effective_coordination_number": 5.68, "oxygen_bond_angstrom": 2.297, "share_of_its_oxygens_on_Si": 0.38, "share_of_its_oxygens_on_Hf": 0.54}}, "Si_O_Si_bridges": 43, "oxygens_on_one_Si": 10, "O_O_bonds": 0}, "HSE06_on_that_structure": {"vacuum_step_hafnia_less_silica_eV": -1.42, "slab_gap_eV": 3.562}, "structure_from_the_learned_potentials": {"cell_angstrom": [10.5, 10.5, 29.0], "elements": "O O O O Si O O Si O O O Si O O Si O O Si O O O O O O O O O O Si O Si O Si O O Si O Si O O O O Si O Si O O Si O O Si Si Si O O Si O O O O O Si Si O Si Si O Si Si Si O O O O O O O O O O O Hf Hf O Hf Hf O O O O O O O O O O O O O Hf O Hf O Hf O O O Hf O O O O Hf O O O O O Hf O Hf O Hf Hf Hf Hf Hf Hf Hf Hf O O O Hf Hf O O Hf O O O Hf O Hf Dy Dy O O O O Ce Ce O O O O O O O O O Dy Dy Dy Dy", "tags": "101111010100111100110011010010011000100010010101010101110000000101001001112111112221212111222121222222121211122211112212112111112122122222221112111111111111111111111", "positions_angstrom": [[0.936, 1.89, 9.732], [8.316, 8.392, 5.278], [5.969, 3.472, 10.943], [3.354, 3.491, 11.23], [0.804, 1.993, 13.034], [8.07, 5.608, 15.013], [6.318, 6.711, 5.1], [3.027, 2.418, 12.381], [1.421, 1.264, 5.354], [6.402, 4.311, 13.633], [6.534, 1.057, 5.778], [5.37, 5.598, 5.791], [2.263, 8.212, 11.228], [4.31, 4.929, 9.299], [9.387, 6.659, 11.502], [10.138, 2.432, 11.97], [9.181, 1.003, 5.42], [1.27, 0.757, 8.65], [9.173, 8.191, 11.896], [8.923, 1.117, 10.002], [0.269, 9.429, 5.554], [5.67, 9.144, 5.586], [8.27, 5.789, 12.352], [3.274, 7.51, 8.911], [2.613, 5.385, 7.394], [4.4, 2.111, 9.335], [7.86, 4.992, 7.956], [8.038, 2.604, 7.136], [4.603, 3.551, 10.137], [3.978, 0.631, 5.554], [2.709, 4.539, 6.01], [0.455, 6.368, 11.961], [2.747, 8.818, 9.814], [3.137, 3.019, 6.308], [5.168, 0.045, 7.852], [8.206, 8.943, 8.178], [1.489, 9.738, 9.268], [0.126, 0.5, 5.937], [1.202, 4.577, 5.418], [2.591, 0.856, 7.724], [1.995, 1.166, 12.182], [9.595, 8.329, 7.6], [6.825, 8.054, 5.861], [6.109, 6.898, 13.81], [2.78, 1.459, 6.223], [4.358, 2.075, 13.224], [8.992, 4.563, 5.616], [7.242, 5.734, 13.605], [10.44, 6.802, 5.626], [7.912, 0.256, 12.175], [10.389, 5.257, 6.099], [1.565, 7.457, 12.485], [3.793, 6.082, 8.235], [9.232, 6.183, 9.929], [9.449, 3.636, 9.704], [7.804, 0.074, 10.568], [3.939, 5.173, 5.122], [8.042, 10.459, 7.613], [7.034, 8.044, 7.49], [0.086, 0.824, 7.549], [4.993, 6.322, 7.192], [9.786, 8.22, 5.984], [7.77, 4.099, 6.606], [8.008, 9.162, 9.766], [9.235, 4.966, 8.825], [4.911, 0.56, 9.35], [6.305, 4.276, 5.948], [5.329, 0.082, 6.229], [9.977, 2.281, 10.347], [7.97, 1.132, 6.501], [10.423, 5.112, 7.733], [0.958, 8.498, 13.606], [4.782, 8.809, 18.548], [2.291, 2.392, 15.997], [5.716, 7.024, 23.846], [2.617, 5.272, 15.636], [2.652, 6.026, 18.123], [4.537, 3.5, 20.278], [1.879, 3.811, 19.505], [4.576, 1.45, 17.862], [8.478, 1.772, 22.084], [1.758, 8.769, 23.472], [4.344, 0.021, 22.373], [10.358, 2.328, 17.911], [9.592, 3.523, 22.373], [2.035, 5.732, 20.029], [5.756, 5.267, 21.89], [7.027, 3.317, 19.719], [4.704, 3.55, 15.698], [3.986, 6.528, 20.179], [8.158, 7.019, 23.899], [2.906, 0.02, 23.897], [3.229, 5.271, 22.085], [6.652, 7.376, 16.988], [0.465, 7.022, 23.844], [2.719, 6.736, 13.395], [5.716, 3.52, 23.848], [0.508, 8.769, 21.888], [2.906, 3.52, 23.9], [1.758, 5.27, 23.472], [8.157, 0.02, 23.897], [7.01, 8.769, 23.474], [5.184, 4.921, 17.953], [1.758, 1.768, 23.473], [4.221, 7.469, 16.086], [0.506, 5.271, 21.886], [8.333, 4.864, 17.565], [0.13, 8.817, 19.639], [9.742, 3.38, 20.268], [3.229, 1.772, 22.084], [8.48, 8.77, 22.084], [8.478, 5.271, 22.082], [6.858, 8.899, 18.85], [0.34, 6.866, 20.049], [6.614, 9.892, 17.059], [1.853, 8.933, 18.8], [8.157, 3.522, 23.9], [5.756, 1.762, 21.891], [7.862, 0.487, 16.086], [0.506, 1.761, 21.888], [4.564, 6.886, 18.039], [6.918, 0.178, 19.698], [7.009, 1.768, 23.475], [3.352, 10.227, 18.479], [0.747, 2.077, 19.821], [5.973, 8.384, 15.254], [8.688, 3.256, 18.552], [5.921, 4.988, 19.858], [4.343, 3.522, 22.377], [5.616, 1.668, 19.686], [2.906, 7.02, 23.898], [5.757, 8.768, 21.89], [0.198, 7.294, 16.344], [9.594, 0.021, 22.371], [7.009, 5.27, 23.475], [3.229, 8.77, 22.083], [0.466, 3.522, 23.842], [4.344, 7.022, 22.374], [5.716, 0.021, 23.846], [0.465, 0.021, 23.844], [1.887, 1.132, 18.492], [0.978, 1.05, 16.577], [10.16, 0.197, 20.212], [9.594, 7.021, 22.371], [6.856, 3.826, 15.922], [2.118, 7.754, 15.492], [0.205, 1.153, 14.247], [7.607, 2.155, 17.275], [8.874, 8.454, 18.634], [1.899, 3.236, 13.331], [3.82, 4.93, 14.162], [8.813, 6.946, 16.789], [9.748, 0.032, 16.394], [4.151, 0.334, 20.244], [6.275, 0.604, 10.268], [5.028, 9.953, 14.691], [6.446, 6.892, 19.453], [7.932, 9.097, 14.897], [2.54, 10.17, 16.379], [7.027, 1.812, 14.763], [3.946, 9.926, 10.022], [6.521, 2.208, 12.613], [9.47, 9.576, 13.444], [4.226, 1.248, 15.52], [3.152, 3.865, 17.431]]}, "structure_after_r2SCAN": {"cell_angstrom": [10.5, 10.5, 29.0], "elements": "O O O O Si O O Si O O O Si O O Si O O Si O O O O O O O O O O Si O Si O Si O O Si O Si O O O O Si O Si O O Si O O Si Si Si O O Si O O O O O Si Si O Si Si O Si Si Si O O O O O O O O O O O Hf Hf O Hf Hf O O O O O O O O O O O O O Hf O Hf O Hf O O O Hf O O O O Hf O O O O O Hf O Hf O Hf Hf Hf Hf Hf Hf Hf Hf O O O Hf Hf O O Hf O O O Hf O Hf Dy Dy O O O O Ce Ce O O O O O O O O O Dy Dy Dy Dy", "tags": "101111010100111100110011010010011000100010010101010101110000000101001001112111112221212111222121222222121211122211112212112111112122122222221112111111111111111111111", "positions_angstrom": [[0.917, 1.918, 9.692], [8.316, 8.392, 5.278], [5.966, 3.442, 10.933], [3.355, 3.452, 11.204], [0.802, 1.886, 12.921], [8.122, 5.294, 14.955], [6.318, 6.711, 5.1], [3.014, 2.272, 12.245], [1.421, 1.264, 5.354], [6.67, 3.868, 13.566], [6.534, 1.057, 5.778], [5.37, 5.598, 5.791], [2.271, 8.171, 11.202], [4.312, 4.923, 9.294], [9.402, 6.564, 11.478], [10.119, 2.42, 11.934], [9.181, 1.003, 5.42], [1.27, 0.757, 8.65], [9.156, 8.072, 11.899], [8.915, 1.102, 9.97], [0.269, 9.429, 5.554], [5.67, 9.144, 5.586], [8.353, 5.596, 12.299], [3.278, 7.516, 8.89], [2.613, 5.385, 7.394], [4.414, 2.089, 9.325], [7.86, 4.992, 7.956], [8.038, 2.604, 7.136], [4.611, 3.54, 10.12], [3.978, 0.631, 5.554], [2.709, 4.539, 6.01], [0.482, 6.275, 11.871], [2.749, 8.811, 9.803], [3.137, 3.019, 6.308], [5.168, 0.045, 7.852], [8.206, 8.943, 8.178], [1.49, 9.744, 9.276], [0.126, 0.5, 5.937], [1.202, 4.577, 5.418], [2.591, 0.856, 7.724], [1.934, 1.067, 11.995], [9.595, 8.329, 7.6], [6.825, 8.054, 5.861], [6.065, 6.388, 13.721], [2.78, 1.459, 6.223], [4.33, 1.739, 12.994], [8.992, 4.563, 5.616], [7.335, 5.365, 13.527], [10.44, 6.802, 5.626], [7.975, 0.18, 12.154], [10.389, 5.257, 6.099], [1.564, 7.37, 12.419], [3.793, 6.082, 8.235], [9.224, 6.19, 9.892], [9.419, 3.632, 9.693], [7.836, 0.033, 10.554], [3.939, 5.173, 5.122], [8.042, 10.459, 7.613], [7.034, 8.044, 7.49], [0.086, 0.824, 7.549], [4.993, 6.322, 7.192], [9.786, 8.22, 5.984], [7.77, 4.099, 6.606], [8.023, 9.129, 9.764], [9.235, 4.966, 8.825], [4.92, 0.541, 9.352], [6.305, 4.276, 5.948], [5.329, 0.082, 6.229], [9.957, 2.279, 10.315], [7.97, 1.132, 6.501], [10.423, 5.112, 7.733], [0.949, 8.375, 13.558], [4.722, 8.311, 18.257], [2.282, 1.92, 15.784], [5.687, 6.503, 23.608], [2.417, 4.804, 15.472], [2.624, 5.49, 17.944], [4.515, 3.006, 20.03], [1.846, 3.283, 19.307], [4.541, 1.008, 17.601], [8.45, 1.251, 21.846], [1.73, 8.248, 23.234], [4.316, -0.501, 22.135], [10.293, 1.812, 17.679], [9.564, 3.001, 22.135], [2.002, 5.188, 19.827], [5.728, 4.746, 21.652], [7.011, 2.792, 19.541], [4.611, 3.271, 15.461], [3.964, 6.01, 19.96], [8.129, 6.497, 23.66], [2.878, -0.501, 23.659], [3.201, 4.75, 21.847], [6.645, 6.935, 16.824], [0.437, 6.501, 23.606], [2.697, 6.618, 13.324], [5.687, 2.999, 23.61], [0.48, 8.247, 21.649], [2.878, 2.999, 23.662], [1.729, 4.749, 23.234], [8.129, -0.502, 23.658], [6.982, 8.248, 23.236], [5.216, 4.42, 17.712], [1.73, 1.247, 23.234], [4.171, 6.786, 15.849], [0.478, 4.75, 21.648], [8.285, 4.416, 17.483], [0.149, 8.303, 19.426], [9.726, 2.865, 20.05], [3.201, 1.25, 21.846], [8.452, 8.248, 21.845], [8.449, 4.75, 21.844], [6.799, 8.394, 18.671], [0.308, 6.336, 19.778], [6.582, 9.412, 16.896], [1.864, 8.442, 18.576], [8.129, 3.0, 23.662], [5.728, 1.241, 21.652], [7.675, 0.08, 15.876], [0.477, 1.24, 21.65], [4.515, 6.369, 17.86], [6.865, -0.309, 19.484], [6.98, 1.247, 23.236], [3.326, 9.786, 18.207], [0.715, 1.547, 19.592], [5.923, 7.935, 15.12], [8.653, 2.761, 18.362], [5.928, 4.477, 19.635], [4.315, 3.0, 22.138], [5.572, 1.178, 19.45], [2.878, 6.498, 23.66], [5.729, 8.247, 21.652], [0.188, 7.038, 16.245], [9.566, -0.5, 22.133], [6.981, 4.749, 23.236], [3.201, 8.249, 21.845], [0.438, 3.001, 23.604], [4.316, 6.501, 22.135], [5.688, -0.5, 23.608], [0.437, -0.501, 23.606], [1.842, 0.654, 18.241], [0.896, 0.645, 16.3], [10.151, -0.32, 19.973], [9.566, 6.5, 22.133], [6.741, 3.477, 15.838], [2.09, 7.6, 15.394], [0.221, 0.995, 14.097], [7.535, 1.748, 17.059], [8.837, 8.014, 18.467], [1.932, 3.07, 13.253], [3.771, 4.843, 14.135], [8.847, 6.471, 16.729], [9.622, -0.338, 15.883], [4.11, -0.168, 19.988], [6.287, 0.567, 10.292], [4.739, 9.371, 14.679], [6.41, 6.401, 19.272], [7.692, 8.835, 14.581], [2.396, 9.717, 16.162], [6.592, 1.344, 14.69], [3.954, 9.911, 10.021], [6.476, 1.975, 12.483], [9.471, 9.449, 13.465], [4.228, 0.881, 15.219], [3.11, 3.38, 17.213]]}, "notes_on_the_results": {"known_limit": "Where our DFT code holds a lanthanide's 4f shell in the core, it uses pslibrary's PAW files with an added f projector. That projector was set by agreement with VASP, so a repeat in VASP isn't wholly independent. "}, "run_times": ["melt and quench of 2 cells with the learned potential PET-MAD, 64 runs (165 atoms): 2,135 to 6,013 s each on 4 vCPUs (AMD EPYC, Intel Xeon).", "r²SCAN relaxation in our DFT code, 128 runs (165 atoms): 300 to 4,334 s each on 16 vCPUs (AMD EPYC, Intel Xeon).", "HSE06 single point in our DFT code, 4 runs (165 atoms): 596 to 1,143 s each on 16 vCPUs (AMD EPYC, Intel Xeon)."]}